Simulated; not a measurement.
{"formula": "TlSnAsF6", "space_group": "P3", "property": "one free layer's structure and bands, and the energy to peel it off the crystal", "method": {"name": "r²SCAN+rVV10", "program": "dft", "known_error": "In our tests its exfoliation energies lay within the wide scatter of measurements for three crystals and 35% under the one measurement for a fourth, the gaps of 11 monolayers were on average a fifth narrower than tunnelling spectra give on a substrate (which itself narrows them), and the ionisation energies of three dichalcogenides were within 0.15 eV of the usual values on a substrate, so that with the narrow gaps their affinities came out 0.4 to 0.6 eV too large, while wide-gap BN's ionisation energy was 1.5 eV too small."}, "notes": ["Energies are for each Å² that the layer has in the crystal.", "A layer's two faces differ, and the crystal's layers all point one way, so the free layer's energy includes that of the field across it, which the crystal lacks.", "The layer is polar, so its ionisation energies and affinities are for its lower face and then its upper one, by the heights in its structure.", "The layer's values leave out spin–orbit coupling, which can narrow a gap by up to about 1 eV, and move its edges, where they have Tl states.", "The layer was relaxed with about 14 Å of vacuum between its images, keeping its symmetry, and wasn't tested for distortions or unstable vibrations. Its cell is converged to about 0.3% by its stress, with any steps made between relaxations in fixed cells.", "The space group and the ground state are the bulk crystal's, as are the sizes of the errors in the later notes, though their warnings about the method hold for the layer too.", "The remaining notes are on the crystal's structure and ground state.", "Without spin–orbit coupling, the gap in r²SCAN+rVV10 of a halide of Tl or Pb is typically about 10% too narrow.", "With spin–orbit coupling a gap in r²SCAN+rVV10 is usually too narrow, so it needn't be nearer the real one than the gap without."], "caution": "Some of these results are doubtful; see the notes after them.", "values": {"exfoliation_energy_meV_per_Å2": 38.1, "exfoliation_energy_meV_per_atom": 155, "exfoliation_energy_without_relaxing_the_layer_meV_per_Å2": 58.1, "layer_band_gap_eV": 3.08, "layer_gap_is_direct": false, "layer_least_direct_gap_eV": 3.36, "layer_valence_top_at": "Γ", "layer_conduction_bottom_at": "M", "layer_ionisation_energy_eV": [6.34, 4.02], "layer_electron_affinity_eV": [3.25, 0.94], "layer_step_in_vacuum_level_eV": 2.31, "layer_magnetic_order": "none", "layer_thickness_between_outermost_nuclei_Å": 4.86, "layer_strain_when_freed_percent": -5.0, "layer_spacing_in_the_crystal_Å": 4.27, "shortest_contact_between_layers_Å": 2.53}, "structure": {"free_layer": {"layer_group_in_its_standard_setting": "p3m1", "cell": {"a": 6.189, "b": 6.189, "gamma": 120.0}, "columns": ["element", "x", "y", "height_Å"], "atoms": [["Tl", 0.0, 0.0, 0.212], ["Sn", 0.6667, 0.3333, -2.43], ["As", 0.3333, 0.6667, 2.43], ["F", 0.3587, 0.1793, -1.26], ["F", 0.8207, 0.1793, -1.26], ["F", 0.8207, 0.6413, -1.26], ["F", 0.0573, 0.5286, 1.56], ["F", 0.4714, 0.5286, 1.56], ["F", 0.4714, 0.9427, 1.56]], "relaxed_in": "r²SCAN+rVV10"}, "bulk_crystal": {"cell": {"a": 6.512, "c": 4.267}, "sites": [["Tl", "1a", 0, 0, 0], ["Sn", "1b", "1/3", "2/3", 0.5202], ["As", "1c", "2/3", "1/3", 0.3695], ["F", "3d", 0.0764, 0.6612, 0.2206], ["F", "3d", 0.4222, 0.1409, 0.6106]], "relaxed_in": "r²SCAN+rVV10", "starting_structure": "a calculated one from the Alexandria database"}}, "ground_state": {"method": "r²SCAN+rVV10", "program": "dft", "energy_above_hull_meV_per_atom": 92, "magnetic_order": "none"}, "notes_on_the_results": {"notes": ["The layer changes its shape when it's freed, with atoms moving by up to 1.0 Å.", "Where the edges lie is less sure than the gap, since other valleys may come close.", "The layer's gap in HSE06 isn't given, since that is set up only for a layer with a gap of its own whose two faces' vacuum levels differ by under 0.5 eV.", "In the DFT code's r²SCAN+rVV10, with no dipole correction, the layer's gap is 3.44 eV with spin–orbit coupling and 3.41 eV without. Without the dipole correction, the field of the layer's images can move both these results, so neither can be set against the 3.08 eV that it has with that correction.", "The gap with spin–orbit coupling isn't given as a value, since its run lacks a dipole correction.", "The free layer's field may be why its gap is narrower than the crystal's. Its two edges would then lie towards opposite faces, and light might be only weakly absorbed between them. Neither was calculated.", "The shortest contact between the crystal's layers is As–F, which may be partly a chemical bond, unlike those in the van der Waals crystals of our tests."]}, "run_times": {"this_property": ["r²SCAN+rVV10 single point, 5 runs (9 atoms): from 14 s (16 k-points, cell with vacuum) to 24 s (36 k-points, cell with vacuum) on 4 vCPUs (Intel Xeon), summing to 97 s.", "r²SCAN+rVV10 relaxation in a fixed cell, 5 runs (9 atoms, 16 k-points, cell with vacuum): from 37 s (7 steps) to 64 s (12 steps) on 4 vCPUs (Intel Xeon), summing to 3.9 min.", "r²SCAN+rVV10 single point with band energies, 4 runs (9 atoms, 16 k-points, cell with vacuum): from 12 s (bands at 32 k-points) to 21 s (bands at 33 k-points) on 16 vCPUs (Intel Xeon), summing to 67 s.", "r²SCAN+rVV10+SOC single point with band energies (9 atoms, 36 k-points, bands at 11 k-points, cell with vacuum): 18 s on 16 vCPUs (Intel Xeon).", "Together these used 45 vCPU-minutes."]}}